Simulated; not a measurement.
{"material": "amorphous Si₆₇La₂₆Al₇ oxide", "family": "silicate glasses and oxynitrides", "design": {"base": "Si", "second": "Al", "second_percent": 7, "third": "La", "third_percent": 26, "fourth": null, "fourth_percent": 0, "nitrogen": 0}, "nominal_atomic_percent": {"Al": 2.47, "La": 9.17, "O": 64.73, "Si": 23.63}, "method": "The learned potential PET-MAD-S 1.6 cooled 6 melts of about 102 atoms (starting temperature 3900 to 4300 K) at 86 to 95 K/ps, with its pressure corrected to DFT's, to 45% of their starting temperature, and then to 300 K in a few ps. r²SCAN+rVV10 then relaxed each glass's atoms and volume at 0 K. Springs kept the hot anions from pairing. So fast a quench leaves more disorder than a real glass has, and the composition may really crystallise or unmix. VASP then calculated the cells in r²SCAN+rVV10 at one k-point, without spin. A cell counts as relaxed if no force is over 0.15 eV/Å. A learned potential proposes how the ions follow a strain or a field, and directions in which it slides are pinned. That can leave one cell's modulus a fifth too high. The moduli are Voigt's averages, an upper bound. Neighbours are counted within 1.32 times the cation's usual distance to its three nearest anions, and their means are over the cations. The mean bond length averages each kind of bond's median. The formation energy is from the elements' crystals and molecules, whose runs had their own cutoff and k-meshes, with no correction. ε∞ and the Born charges are plain r²SCAN's. The spectrum is VASP's r²SCAN+U, with a U of 3 eV on La's 4f shell, in Dudarev's form. It is of independent electrons on a 2×2×2 mesh, with the empty bands raised by HSE06's shift from r²SCAN+U's levels. Tauc's line is fitted where α is 30,000 to 200,000 per cm, and no gap is given where it ends well below the cells' lowest transitions. The index is at 633 nm, from ε∞ in a finite field, with that spectrum's dispersion.", "check_against_measurements": {"summary": "Against measurements on dense films and bulk glasses of oxides and oxynitrides, this method's mean error, and its root-mean-square error in a change, were: density 1% low and 5% (45 cases); Young's modulus 18% low and 21% (29 cases); index 1% high and 3% (34 cases); dielectric constant κ 3% low and 37% (76 cases); Tauc gap 13% low and 23% (31 cases, and 1 with no value). Over amorphous materials of all sorts, they were 1% high and 2% for 50 bond lengths, and 1% high and 13% for 53 coordination numbers. No formation energy or thermal conductivity was compared. Those cases had no U on La, so the Tauc gap and the index with it haven't been compared with measurements.", "properties": {"density": {"bar": "met", "least_change_taken_as_resolved": "12%"}, "Young's modulus": {"bar": "missed, with an error in a change of 21% (23% among films), against a bar of 11% and 64% for predicting no change", "least_change_taken_as_resolved": "26%"}, "refractive index": {"bar": "missed, with an error in a change of 4.1% among films, against a bar of 3.5% and 19% for predicting no change", "least_change_taken_as_resolved": "7%"}, "dielectric constant κ": {"bar": "missed, with an error in a change of 37% (45% among films), against a bar of 15% and 90% for predicting no change", "least_change_taken_as_resolved": "57%"}, "Tauc gap": {"bar": "missed, with an error in a change of 23%, against a bar of 9% and 39% for predicting no change", "least_change_taken_as_resolved": "26%"}, "mean bond length": {"bar": "missed, with an error in a change of 2.7% among films, against a bar of 2% and 22% for predicting no change", "least_change_taken_as_resolved": "4%"}, "mean coordination number": {"bar": "missed, with an error in a change of 13% (15% among films), against a bar of 10% and 69% for predicting no change", "least_change_taken_as_resolved": "17%"}}}, "density_g_per_cm3": {"mean": 3.523, "standard_error": 0.053, "cells": 6}, "youngs_modulus_gpa": {"mean": 64.12, "standard_error": 5.37, "cells": 6}, "refractive_index": {"mean": 1.654, "standard_error": 0.015, "cells": 4}, "static_dielectric_constant": {"mean": 8.505, "standard_error": 0.421, "cells": 4}, "tauc_gap_ev": {"mean": 6.407, "standard_error": 0.045, "cells": 4}, "mean_coordination": {"mean": 4.708, "standard_error": 0.036, "cells": 6}, "mean_bond_length_angstrom": {"mean": 1.963, "standard_error": 0.012, "cells": 6}, "formation_energy_ev_per_atom": {"mean": -3.198, "standard_error": 0.006, "cells": 6}, "reuss_lower_bound_on_youngs_modulus_gpa": 52.164, "neighbours": {"Al": {"O": {"number": 4.188, "median_distance_angstrom": 1.765}}, "La": {"O": {"number": 6.679, "median_distance_angstrom": 2.519}}, "O": {"Al": {"number": 0.169, "median_distance_angstrom": 1.765}, "La": {"number": 0.944, "median_distance_angstrom": 2.519}, "Si": {"number": 1.455, "median_distance_angstrom": 1.624}}, "Si": {"O": {"number": 4.0, "median_distance_angstrom": 1.624}}}, "spectrum": {"note": "Near and below the gap it includes the defect states that so fast a quench leaves.", "photon_energy_ev": [5.4, 5.9, 6.4, 6.9, 7.4, 7.9, 8.4, 8.9, 9.4], "epsilon_2": [0.0, 0.002, 0.026, 0.142, 0.406, 0.904, 1.558, 2.12, 2.284]}, "notes_on_the_results": {"remarks": ["HSE06's highest filled and lowest empty levels at Γ, which may be a defect's, lie 6.02, 6.00, 5.63, 5.89 eV apart in the cells. It puts the six levels on each side of the gap 1.19 eV further apart, on average, than r²SCAN+U does.", "Tauc's line is fitted to the cells' mean r²SCAN+U spectrum of independent electrons, raised by that much, where α is 30,000 to 200,000 cm⁻¹. α first reaches 10,000 cm⁻¹ at 6.65 eV and 100,000 cm⁻¹ at 7.55 eV.", "The cells' own indices are 1.671, 1.679, 1.653, 1.611, and those cells' mean density is 3.525 g/cm³."]}, "run_times": ["melt and quench on the learned potential PET-MAD-S 1.6 (with VASP's single points, to correct its pressure), 6 runs (102 atoms): 6,879 to 8,539 s each on 4 vCPUs (AMD EPYC).", "r²SCAN+rVV10 relaxation in VASP, 6 runs (102 atoms): 316 to 727 s each on 16 vCPUs (AMD EPYC, Intel Xeon).", "r²SCAN response to a field in VASP, 4 runs (102 atoms): 2,074 to 3,772 s each on 16 vCPUs (AMD EPYC).", "r²SCAN+rVV10 force constants in VASP, 4 runs (102 atoms): 959 to 1,322 s each on 16 vCPUs (AMD EPYC).", "r²SCAN+rVV10 elastic constants in VASP, 6 runs (102 atoms): 945 to 2,403 s each on 16 vCPUs (AMD EPYC, Intel Xeon).", "HSE06 levels in VASP, 4 runs (102 atoms): 186 to 326 s each on 16 vCPUs (AMD EPYC, Intel Xeon).", "r²SCAN response to a field in VASP (again, by damped steps, as the Born charges had missed their sum rule) (102 atoms): 3,653 s on 16 vCPUs (Intel Xeon).", "r²SCAN+U levels in VASP, 4 runs (102 atoms): 243 to 351 s each on 4 vCPUs (AMD EPYC).", "r²SCAN+U optical spectrum in VASP, 4 runs (102 atoms): 684 to 1,395 s each on 16 vCPUs (AMD EPYC, Intel Xeon)."]}